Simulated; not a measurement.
{"material": "amorphous Nb₀.₇Pr₀.₃O₁.₆N₀.₄ on GaN", "family": "amorphous insulators on GaN and silicon carbide", "design": {"channel": "GaN", "host": "Nb", "guest": "Pr", "share": 0.3, "nitrogen": 0.2}, "what": "one periodic stack of amorphous Nb₀.₇Pr₀.₃O₁.₆N₀.₄ and GaN(0001), with two interfaces", "formula": "Ga120Nb25Pr11H18N136O64", "method": "Quenched from the melt with the learned potential PET-MAD, and partly relaxed in r²SCAN (our DFT code) with the channel's inner planes held. The barriers use this stack's line-up, HSE06 edges for the channel, and dielectric-dependent PBE0 edges for the vibrating glass. The channel is two mirrored halves, whose backs are capped with hydrogen and face each other across a gap.", "check_against_measurements": {"summary": "Barriers for holes were compared with 18 photoemission values from three groups, mostly of simple oxides on GaN. A change of insulator within one group's values was 0.63 eV off, against 1.03 eV for predicting no change, but among the metal oxides alone it was hardly better than predicting no change. Barriers for electrons failed the same check (1.6 eV off, no better than no change), and oxynitrides, the interface's own dipole and the other properties are unchecked.", "properties": {"barrier for holes": {"bar": "missed, with an error in a change of 0.63 eV, where 0.5 was allowed and predicting no change gives 1.03", "least_change_taken_as_resolved": "0.65 eV"}}, "failed": {"barrier for electrons": "an error in a change of 1.63 eV, against a bar of 0.50 and 1.60 for predicting no change"}}, "known_limit": "Against 12 measured cases on GaN and SiC, ten of this method's conduction edges were within about 0.8 eV, as often high as low. MgO's was about 3 eV too low, and that of an oxide of Al and Ti 1.5 eV too high. So a change in the barrier for electrons between insulators was no better than predicting none. Where our DFT code holds a lanthanide's 4f shell in the core, it uses pslibrary's PAW files with an added f projector. That projector was set by agreement with VASP, so a repeat in VASP isn't wholly independent.", "caveats": ["The learned potential treated Pr as La. DFT has Pr with its 4f shell in the core, so the edges leave out any 4f levels.", "By our own rule, a cell is partly crystallised if its cations' strongest Bragg peak is over half a perfect crystal's. Glassy ones have 0.15 to 0.4 of it, and some lie between.", "The hybrid's gaps of these glasses can miss those of real films by about 2 eV either way. Silica's is 9.9 eV against a measured 8.9 (Afanas'ev and Stesmans, 2000), and MgO's barriers on GaN are 2.3 eV for holes and 0.1 for electrons, against a measured 1.2 and 2.8 (Supardan and colleagues, 2019)."], "quench_ps": 13.8, "partly_crystallised": false, "strongest_bragg_peak_of_the_cations": 0.264, "barriers_ev": {"electrons": 1.127, "holes": -0.396}, "r2scan_gap_at_one_k_point_ev": 1.303, "largest_force_left_ev_angstrom": 0.094, "structure_from_learned_potential": {"lattice_angstrom": [[9.567, 5.524, 0.0], [-9.567, 5.524, 0.0], [0.0, 0.0, 48.701]], "sites_fractional": [["Ga", 0.9993, 0.5052, 0.5793], ["Ga", 0.1686, 0.8357, 0.5696], ["Ga", 0.0017, 0.0059, 0.5757], ["Ga", 0.1673, 0.3397, 0.5793], ["Ga", 0.3388, 0.6723, 0.5763], ["Ga", 0.3286, 0.1686, 0.5755], ["Ga", 0.4994, 0.5016, 0.5693], ["Ga", 0.6615, 0.8353, 0.5768], ["Ga", 0.5035, 0.0012, 0.5743], ["Ga", 0.6696, 0.3381, 0.5779], ["Ga", 0.8338, 0.6676, 0.5799], ["Ga", 0.8323, 0.1702, 0.5692], ["N", 0.1679, 0.6673, 0.5635], ["N", 0.3351, 0.0036, 0.5623], ["N", 0.1636, 0.1728, 0.5631], ["N", 0.3317, 0.5014, 0.5629], ["N", 0.5015, 0.8338, 0.5612], ["N", 0.5005, 0.3339, 0.5632], ["N", 0.6689, 0.6704, 0.564], ["N", 0.8308, 0.0003, 0.5632], ["N", 0.6674, 0.1734, 0.5618], ["N", 0.8345, 0.5053, 0.5642], ["N", 0.9994, 0.8357, 0.5639], ["N", 0.001, 0.3394, 0.5642], ["Ga", 0.1667, 0.665, 0.5224], ["Ga", 0.3347, 0.0015, 0.5217], ["Ga", 0.1662, 0.1681, 0.5229], ["Ga", 0.3315, 0.4998, 0.5222], ["Ga", 0.5003, 0.8328, 0.522], ["Ga", 0.5007, 0.3321, 0.5222], ["Ga", 0.6689, 0.6687, 0.5226], ["Ga", 0.8326, 0.9986, 0.5221], ["Ga", 0.6657, 0.1679, 0.5216], ["Ga", 0.8337, 0.5008, 0.5238], ["Ga", 0.9982, 0.833, 0.5225], ["Ga", 0.0023, 0.3362, 0.5228], ["N", 0.0, 0.5, 0.5096], ["N", 0.1667, 0.8333, 0.5096], ["N", 0.0, 0.0, 0.5096], ["N", 0.1667, 0.3333, 0.5096], ["N", 0.3333, 0.6667, 0.5096], ["N", 0.3333, 0.1667, 0.5096], ["N", 0.5, 0.5, 0.5096], ["N", 0.6667, 0.8333, 0.5096], ["N", 0.5, 0.0, 0.5096], ["N", 0.6667, 0.3333, 0.5096], ["N", 0.8333, 0.6667, 0.5096], ["N", 0.8333, 0.1667, 0.5096], ["Ga", 0.0, 0.5, 0.4695], ["Ga", 0.1667, 0.8333, 0.4695], ["Ga", 0.0, 0.0, 0.4695], ["Ga", 0.1667, 0.3333, 0.4695], ["Ga", 0.3333, 0.6667, 0.4695], ["Ga", 0.3333, 0.1667, 0.4695], ["Ga", 0.5, 0.5, 0.4695], ["Ga", 0.6667, 0.8333, 0.4695], ["Ga", 0.5, 0.0, 0.4695], ["Ga", 0.6667, 0.3333, 0.4695], ["Ga", 0.8333, 0.6667, 0.4695], ["Ga", 0.8333, 0.1667, 0.4695], ["N", 0.1667, 0.6667, 0.4563], ["N", 0.3333, 1.0, 0.4563], ["N", 0.1667, 0.1667, 0.4563], ["N", 0.3333, 0.5, 0.4563], ["N", 0.5, 0.8333, 0.4563], ["N", 0.5, 0.3333, 0.4563], ["N", 0.6667, 0.6667, 0.4563], ["N", 0.8333, 1.0, 0.4563], ["N", 0.6667, 0.1667, 0.4563], ["N", 0.8333, 0.5, 0.4563], ["N", 0.0, 0.8333, 0.4563], ["N", 1.0, 0.3333, 0.4563], ["Ga", 0.1667, 0.6667, 0.4161], ["Ga", 0.3333, 1.0, 0.4161], ["Ga", 0.1667, 0.1667, 0.4161], ["Ga", 0.3333, 0.5, 0.4161], ["Ga", 0.5, 0.8333, 0.4161], ["Ga", 0.5, 0.3333, 0.4161], ["Ga", 0.6667, 0.6667, 0.4161], ["Ga", 0.8333, 1.0, 0.4161], ["Ga", 0.6667, 0.1667, 0.4161], ["Ga", 0.8333, 0.5, 0.4161], ["Ga", 0.0, 0.8333, 0.4161], ["Ga", 1.0, 0.3333, 0.4161], ["N", 0.0, 0.5, 0.403], ["N", 0.1667, 0.8333, 0.403], ["N", 0.0, 0.0, 0.403], ["N", 0.1667, 0.3333, 0.403], ["N", 0.3333, 0.6667, 0.403], ["N", 0.3333, 0.1667, 0.403], ["N", 0.5, 0.5, 0.403], ["N", 0.6667, 0.8333, 0.403], ["N", 0.5, 0.0, 0.403], ["N", 0.6667, 0.3333, 0.403], ["N", 0.8333, 0.6667, 0.403], ["N", 0.8333, 0.1667, 0.403], ["Ga", 0.0, 0.5, 0.3628], ["Ga", 0.1667, 0.8333, 0.3628], ["Ga", 0.0, 0.0, 0.3628], ["Ga", 0.1667, 0.3333, 0.3628], ["Ga", 0.3333, 0.6667, 0.3628], ["Ga", 0.3333, 0.1667, 0.3628], ["Ga", 0.5, 0.5, 0.3628], ["Ga", 0.6667, 0.8333, 0.3628], ["Ga", 0.5, 0.0, 0.3628], ["Ga", 0.6667, 0.3333, 0.3628], ["Ga", 0.8333, 0.6667, 0.3628], ["Ga", 0.8333, 0.1667, 0.3628], ["N", 0.1667, 0.6667, 0.3497], ["N", 0.3333, 1.0, 0.3497], ["N", 0.1667, 0.1667, 0.3497], ["N", 0.3333, 0.5, 0.3497], ["N", 0.5, 0.8333, 0.3497], ["N", 0.5, 0.3333, 0.3497], ["N", 0.6667, 0.6667, 0.3497], ["N", 0.8333, 1.0, 0.3497], ["N", 0.6667, 0.1667, 0.3497], ["N", 0.8333, 0.5, 0.3497], ["N", 0.0, 0.8333, 0.3497], ["N", 1.0, 0.3333, 0.3497], ["H", 0.3333, 1.0, 0.3287], ["H", 0.1667, 0.1667, 0.3287], ["H", 0.3333, 0.5, 0.3287], ["H", 0.5, 0.8333, 0.3287], ["H", 0.6667, 0.6667, 0.3287], ["H", 0.6667, 0.1667, 0.3287], ["H", 0.8333, 0.5, 0.3287], ["H", 0.0, 0.8333, 0.3287], ["H", 1.0, 0.3333, 0.3287], ["Ga", 0.9928, 0.4986, 0.9994], ["Ga", 0.1622, 0.8351, 0.0008], ["Ga", 0.9982, 0.0028, 0.0], ["Ga", 0.1629, 0.3379, 0.9974], ["Ga", 0.3349, 0.6735, 0.999], ["Ga", 0.3307, 0.1677, 0.0015], ["Ga", 0.4961, 0.5076, 0.0026], ["Ga", 0.6673, 0.8367, 0.0011], ["Ga", 0.501, 0.0081, 0.9983], ["Ga", 0.6629, 0.3416, 0.0022], ["Ga", 0.8323, 0.671, 0.9995], ["Ga", 0.831, 0.1695, 0.0017], ["N", 0.164, 0.6672, 0.0118], ["N", 0.3325, 0.0008, 0.013], ["N", 0.1647, 0.1713, 0.0124], ["N", 0.3273, 0.5045, 0.0131], ["N", 0.5004, 0.8413, 0.0125], ["N", 0.4936, 0.3375, 0.0144], ["N", 0.6667, 0.6695, 0.0137], ["N", 0.8321, 0.0031, 0.0136], ["N", 0.6638, 0.173, 0.013], ["N", 0.8317, 0.5057, 0.014], ["N", 0.9974, 0.8356, 0.0137], ["N", 0.9974, 0.3354, 0.0131], ["Ga", 0.1664, 0.6664, 0.0527], ["Ga", 0.3337, 0.9999, 0.0533], ["Ga", 0.1662, 0.1677, 0.0528], ["Ga", 0.3315, 0.5002, 0.0532], ["Ga", 0.4997, 0.8344, 0.0529], ["Ga", 0.4991, 0.3337, 0.0541], ["Ga", 0.6676, 0.667, 0.0537], ["Ga", 0.8335, 0.0002, 0.0536], ["Ga", 0.6658, 0.167, 0.0534], ["Ga", 0.8339, 0.5013, 0.0536], ["Ga", 0.9995, 0.8334, 0.0534], ["Ga", 0.0004, 0.334, 0.0531], ["N", 0.0, 0.5, 0.0665], ["N", 0.1667, 0.8333, 0.0665], ["N", 0.0, 0.0, 0.0665], ["N", 0.1667, 0.3333, 0.0665], ["N", 0.3333, 0.6667, 0.0665], ["N", 0.3333, 0.1667, 0.0665], ["N", 0.5, 0.5, 0.0665], ["N", 0.6667, 0.8333, 0.0665], ["N", 0.5, 0.0, 0.0665], ["N", 0.6667, 0.3333, 0.0665], ["N", 0.8333, 0.6667, 0.0665], ["N", 0.8333, 0.1667, 0.0665], ["Ga", 0.0, 0.5, 0.1067], ["Ga", 0.1667, 0.8333, 0.1067], ["Ga", 0.0, 0.0, 0.1067], ["Ga", 0.1667, 0.3333, 0.1067], ["Ga", 0.3333, 0.6667, 0.1067], ["Ga", 0.3333, 0.1667, 0.1067], ["Ga", 0.5, 0.5, 0.1067], ["Ga", 0.6667, 0.8333, 0.1067], ["Ga", 0.5, 0.0, 0.1067], ["Ga", 0.6667, 0.3333, 0.1067], ["Ga", 0.8333, 0.6667, 0.1067], ["Ga", 0.8333, 0.1667, 0.1067], ["N", 0.1667, 0.6667, 0.1198], ["N", 0.3333, 1.0, 0.1198], ["N", 0.1667, 0.1667, 0.1198], ["N", 0.3333, 0.5, 0.1198], ["N", 0.5, 0.8333, 0.1198], ["N", 0.5, 0.3333, 0.1198], ["N", 0.6667, 0.6667, 0.1198], ["N", 0.8333, 1.0, 0.1198], ["N", 0.6667, 0.1667, 0.1198], ["N", 0.8333, 0.5, 0.1198], ["N", 0.0, 0.8333, 0.1198], ["N", 1.0, 0.3333, 0.1198], ["Ga", 0.1667, 0.6667, 0.16], ["Ga", 0.3333, 1.0, 0.16], ["Ga", 0.1667, 0.1667, 0.16], ["Ga", 0.3333, 0.5, 0.16], ["Ga", 0.5, 0.8333, 0.16], ["Ga", 0.5, 0.3333, 0.16], ["Ga", 0.6667, 0.6667, 0.16], ["Ga", 0.8333, 1.0, 0.16], ["Ga", 0.6667, 0.1667, 0.16], ["Ga", 0.8333, 0.5, 0.16], ["Ga", 0.0, 0.8333, 0.16], ["Ga", 1.0, 0.3333, 0.16], ["N", 0.0, 0.5, 0.1731], ["N", 0.1667, 0.8333, 0.1731], ["N", 0.0, 0.0, 0.1731], ["N", 0.1667, 0.3333, 0.1731], ["N", 0.3333, 0.6667, 0.1731], ["N", 0.3333, 0.1667, 0.1731], ["N", 0.5, 0.5, 0.1731], ["N", 0.6667, 0.8333, 0.1731], ["N", 0.5, 0.0, 0.1731], ["N", 0.6667, 0.3333, 0.1731], ["N", 0.8333, 0.6667, 0.1731], ["N", 0.8333, 0.1667, 0.1731], ["Ga", 0.0, 0.5, 0.2133], ["Ga", 0.1667, 0.8333, 0.2133], ["Ga", 0.0, 0.0, 0.2133], ["Ga", 0.1667, 0.3333, 0.2133], ["Ga", 0.3333, 0.6667, 0.2133], ["Ga", 0.3333, 0.1667, 0.2133], ["Ga", 0.5, 0.5, 0.2133], ["Ga", 0.6667, 0.8333, 0.2133], ["Ga", 0.5, 0.0, 0.2133], ["Ga", 0.6667, 0.3333, 0.2133], ["Ga", 0.8333, 0.6667, 0.2133], ["Ga", 0.8333, 0.1667, 0.2133], ["N", 0.1667, 0.6667, 0.2265], ["N", 0.3333, 1.0, 0.2265], ["N", 0.1667, 0.1667, 0.2265], ["N", 0.3333, 0.5, 0.2265], ["N", 0.5, 0.8333, 0.2265], ["N", 0.5, 0.3333, 0.2265], ["N", 0.6667, 0.6667, 0.2265], ["N", 0.8333, 1.0, 0.2265], ["N", 0.6667, 0.1667, 0.2265], ["N", 0.8333, 0.5, 0.2265], ["N", 0.0, 0.8333, 0.2265], ["N", 1.0, 0.3333, 0.2265], ["H", 0.3333, 1.0, 0.2474], ["H", 0.1667, 0.1667, 0.2474], ["H", 0.3333, 0.5, 0.2474], ["H", 0.5, 0.8333, 0.2474], ["H", 0.6667, 0.6667, 0.2474], ["H", 0.6667, 0.1667, 0.2474], ["H", 0.8333, 0.5, 0.2474], ["H", 0.0, 0.8333, 0.2474], ["H", 1.0, 0.3333, 0.2474], ["O", 0.4334, 0.5446, 0.7233], ["N", 0.647, 0.2792, 0.6791], ["O", 0.4371, 0.4143, 0.8137], ["O", 0.0083, 0.527, 0.6164], ["O", 0.7577, 0.9974, 0.8029], ["N", 0.4437, 0.6777, 0.8494], ["Pr", 0.165, 0.1884, 0.6452], ["Nb", 0.4733, 0.364, 0.9461], ["N", 0.3165, 0.8411, 0.6502], ["Nb", 0.9706, 0.2921, 0.703], ["O", 0.8514, 0.8738, 0.6701], ["N", 0.9506, 0.4874, 0.9614], ["Nb", 0.6904, 0.1196, 0.9339], ["O", 0.9745, 0.3702, 0.6691], ["N", 0.9857, 0.9794, 0.9618], ["N", 0.4488, 0.6872, 0.6671], ["O", 0.7287, 0.6034, 0.8228], ["Nb", 0.5175, 0.7445, 0.936], ["O", 0.6088, 0.3608, 0.8672], ["Pr", 0.0233, 0.0071, 0.7825], ["O", 0.8946, 0.6669, 0.7276], ["O", 0.2187, 0.4293, 0.8374], ["O", 0.4946, 0.8808, 0.7177], ["Nb", 0.6298, 0.8846, 0.8292], ["O", 0.3937, 0.413, 0.8718], ["Nb", 0.2977, 0.3723, 0.7447], ["O", 0.2097, 0.6508, 0.878], ["O", 0.3775, 0.6054, 0.9108], ["O", 0.1396, 0.3373, 0.7255], ["N", 0.5796, 0.9172, 0.9173], ["Nb", 0.8686, 0.9812, 0.7055], ["O", 0.6496, 0.8091, 0.9639], ["O", 0.2281, 0.6214, 0.7035], ["O", 0.4056, 0.3093, 0.6616], ["O", 0.3589, 0.1751, 0.9633], ["O", 0.1392, 0.1609, 0.8179], ["O", 0.2466, 0.8983, 0.8376], ["N", 0.6627, 0.5399, 0.6913], ["O", 0.7963, 0.1428, 0.964], ["Pr", 0.084, 0.1967, 0.9245], ["Pr", 0.8309, 0.4876, 0.6486], ["Nb", 0.7116, 0.6406, 0.725], ["N", 0.5273, 0.9889, 0.6111], ["O", 0.6446, 0.3829, 0.9657], ["O", 0.9076, 0.918, 0.9078], ["Pr", 0.1531, 0.5811, 0.9284], ["O", 0.8187, 0.7877, 0.7769], ["Nb", 0.3146, 0.9847, 0.9375], ["O", 0.3256, 0.165, 0.8577], ["O", 0.9458, 0.6379, 0.9164], ["O", 0.4148, 0.2974, 0.7241], ["O", 0.6687, 0.3339, 0.6153], ["O", 0.0192, 0.157, 0.6845], ["Nb", 0.8333, 0.8422, 0.6326], ["Nb", 0.6659, 0.6379, 0.7909], ["O", 0.8304, 0.1091, 0.9099], ["O", 0.6707, 0.8342, 0.6161], ["Pr", 0.6258, 0.9717, 0.7583], ["Nb", 0.7358, 0.9204, 0.8925], ["O", 0.3562, 0.6955, 0.9608], ["Nb", 0.3501, 0.5914, 0.8101], ["O", 0.5061, 0.0371, 0.9591], ["O", 0.6428, 0.9833, 0.8655], ["O", 0.1711, 0.3592, 0.6163], ["N", 0.3958, 0.0504, 0.6912], ["O", 0.2363, 0.1973, 0.7618], ["O", 0.1639, 0.8547, 0.9625], ["Nb", 0.4248, 0.6944, 0.7039], ["O", 0.5854, 0.1397, 0.7356], ["Pr", 0.6389, 0.5928, 0.866], ["O", 0.6466, 0.7317, 0.9071], ["Pr", 0.1921, 0.5629, 0.6474], ["O", 0.3009, 0.4736, 0.7758], ["N", 0.252, 0.6795, 0.8017], ["O", 0.1698, 0.9115, 0.7815], ["O", 0.6208, 0.529, 0.7575], ["N", 0.7053, 0.8093, 0.7206], ["O", 0.7495, 0.8418, 0.8563], ["Nb", 0.0462, 0.6395, 0.7133], ["O", 0.1468, 0.3415, 0.9603], ["O", 0.1345, 0.3943, 0.8976], ["O", 0.4493, 0.1138, 0.907], ["O", 0.1466, 0.9757, 0.6591], ["O", 0.3, 0.8368, 0.9187], ["Nb", 0.9777, 0.8546, 0.9374], ["N", 0.8344, 0.6863, 0.619], ["Nb", 0.8206, 0.4964, 0.9397], ["Pr", 0.3345, 0.0571, 0.7425], ["O", 0.9593, 0.4406, 0.7223], ["O", 0.31, 0.1558, 0.6122], ["O", 0.6028, 0.9991, 0.6652], ["O", 0.1674, 0.9969, 0.9205], ["O", 0.3671, 0.6819, 0.613], ["Nb", 0.2181, 0.8813, 0.6768], ["O", 0.4871, 0.927, 0.8238], ["O", 0.5996, 0.4404, 0.9167], ["O", 0.4743, 0.5115, 0.9637], ["O", 0.843, 0.6786, 0.9605], ["N", 0.8035, 0.1167, 0.7138], ["Nb", 0.494, 0.8519, 0.638], ["N", 0.5502, 0.7231, 0.7983], ["O", 0.3345, 0.2855, 0.9182], ["N", 0.0387, 0.6667, 0.6764], ["O", 0.7446, 0.2997, 0.9232], ["O", 0.9773, 0.0023, 0.6138], ["Nb", 0.5868, 0.0979, 0.6977], ["Pr", 0.4758, 0.1406, 0.6376], ["Nb", 0.2897, 0.8687, 0.8028], ["O", 0.4325, 0.9737, 0.7752], ["Nb", 0.2882, 0.5387, 0.874], ["O", 0.9881, 0.0024, 0.7327], ["Pr", 0.3896, 0.8942, 0.8711], ["Nb", 0.45, 0.2682, 0.8861], ["O", 0.1823, 0.8352, 0.7189], ["Nb", 0.2929, 0.2964, 0.8352], ["Nb", 0.5227, 0.3494, 0.6913]]}, "structure_after_r2scan": {"lattice_angstrom": [[9.567, 5.524, 0.0], [-9.567, 5.524, 0.0], [0.0, 0.0, 48.701]], "sites_fractional": [["Ga", 0.9991, 0.4999, 0.5799], ["Ga", 0.169, 0.8336, 0.5708], ["Ga", 0.0015, 0.0015, 0.5767], ["Ga", 0.1673, 0.3337, 0.5801], ["Ga", 0.3378, 0.6674, 0.5762], ["Ga", 0.3299, 0.1622, 0.5771], ["Ga", 0.4986, 0.4992, 0.5706], ["Ga", 0.6613, 0.8322, 0.5778], ["Ga", 0.505, 0.995, 0.5755], ["Ga", 0.6688, 0.3332, 0.5785], ["Ga", 0.8336, 0.6618, 0.5802], ["Ga", 0.8287, 0.1649, 0.5714], ["N", 0.167, 0.6644, 0.5637], ["N", 0.337, 0.9989, 0.5623], ["N", 0.1653, 0.1673, 0.5636], ["N", 0.3301, 0.496, 0.5628], ["N", 0.5013, 0.8277, 0.561], ["N", 0.4996, 0.3311, 0.5638], ["N", 0.669, 0.6668, 0.5641], ["N", 0.8313, 0.9974, 0.5636], ["N", 0.6664, 0.1698, 0.5617], ["N", 0.8344, 0.5003, 0.5642], ["N", 0.9992, 0.8321, 0.5639], ["N", 0.0001, 0.3331, 0.5646], ["Ga", 0.1665, 0.6648, 0.523], ["Ga", 0.335, 0.0009, 0.5224], ["Ga", 0.1666, 0.1676, 0.5237], ["Ga", 0.3314, 0.4991, 0.5227], ["Ga", 0.5004, 0.8325, 0.5223], ["Ga", 0.5004, 0.3317, 0.523], ["Ga", 0.6686, 0.6683, 0.5232], ["Ga", 0.8326, 0.9987, 0.5228], ["Ga", 0.666, 0.1677, 0.5222], ["Ga", 0.8336, 0.5001, 0.5242], ["Ga", 0.9983, 0.8327, 0.523], ["Ga", 0.0016, 0.3349, 0.5236], ["N", 0.0, 0.5, 0.5096], ["N", 0.1667, 0.8333, 0.5096], ["N", 0.0, 0.0, 0.5096], ["N", 0.1667, 0.3333, 0.5096], ["N", 0.3333, 0.6667, 0.5096], ["N", 0.3333, 0.1667, 0.5096], ["N", 0.5, 0.5, 0.5096], ["N", 0.6667, 0.8333, 0.5096], ["N", 0.5, 0.0, 0.5096], ["N", 0.6667, 0.3333, 0.5096], ["N", 0.8333, 0.6667, 0.5096], ["N", 0.8333, 0.1667, 0.5096], ["Ga", 0.0, 0.5, 0.4695], ["Ga", 0.1667, 0.8333, 0.4695], ["Ga", 0.0, 0.0, 0.4695], ["Ga", 0.1667, 0.3333, 0.4695], ["Ga", 0.3333, 0.6667, 0.4695], ["Ga", 0.3333, 0.1667, 0.4695], ["Ga", 0.5, 0.5, 0.4695], ["Ga", 0.6667, 0.8333, 0.4695], ["Ga", 0.5, 0.0, 0.4695], ["Ga", 0.6667, 0.3333, 0.4695], ["Ga", 0.8333, 0.6667, 0.4695], ["Ga", 0.8333, 0.1667, 0.4695], ["N", 0.1667, 0.6667, 0.4563], ["N", 0.3333, 1.0, 0.4563], ["N", 0.1667, 0.1667, 0.4563], ["N", 0.3333, 0.5, 0.4563], ["N", 0.5, 0.8333, 0.4563], ["N", 0.5, 0.3333, 0.4563], ["N", 0.6667, 0.6667, 0.4563], ["N", 0.8333, 1.0, 0.4563], ["N", 0.6667, 0.1667, 0.4563], ["N", 0.8333, 0.5, 0.4563], ["N", 0.0, 0.8333, 0.4563], ["N", 1.0, 0.3333, 0.4563], ["Ga", 0.1667, 0.6667, 0.4161], ["Ga", 0.3333, 1.0, 0.4161], ["Ga", 0.1667, 0.1667, 0.4161], ["Ga", 0.3333, 0.5, 0.4161], ["Ga", 0.5, 0.8333, 0.4161], ["Ga", 0.5, 0.3333, 0.4161], ["Ga", 0.6667, 0.6667, 0.4161], ["Ga", 0.8333, 1.0, 0.4161], ["Ga", 0.6667, 0.1667, 0.4161], ["Ga", 0.8333, 0.5, 0.4161], ["Ga", 0.0, 0.8333, 0.4161], ["Ga", 1.0, 0.3333, 0.4161], ["N", 0.0, 0.5, 0.403], ["N", 0.1667, 0.8333, 0.403], ["N", 0.0, 0.0, 0.403], ["N", 0.1667, 0.3333, 0.403], ["N", 0.3333, 0.6667, 0.403], ["N", 0.3333, 0.1667, 0.403], ["N", 0.5, 0.5, 0.403], ["N", 0.6667, 0.8333, 0.403], ["N", 0.5, 0.0, 0.403], ["N", 0.6667, 0.3333, 0.403], ["N", 0.8333, 0.6667, 0.403], ["N", 0.8333, 0.1667, 0.403], ["Ga", 0.0, 0.5, 0.3628], ["Ga", 0.1667, 0.8333, 0.3628], ["Ga", 0.0, 0.0, 0.3628], ["Ga", 0.1667, 0.3333, 0.3628], ["Ga", 0.3333, 0.6667, 0.3628], ["Ga", 0.3333, 0.1667, 0.3628], ["Ga", 0.5, 0.5, 0.3628], ["Ga", 0.6667, 0.8333, 0.3628], ["Ga", 0.5, 0.0, 0.3628], ["Ga", 0.6667, 0.3333, 0.3628], ["Ga", 0.8333, 0.6667, 0.3628], ["Ga", 0.8333, 0.1667, 0.3628], ["N", 0.1667, 0.6667, 0.3497], ["N", 0.3333, 1.0, 0.3497], ["N", 0.1667, 0.1667, 0.3497], ["N", 0.3333, 0.5, 0.3497], ["N", 0.5, 0.8333, 0.3497], ["N", 0.5, 0.3333, 0.3497], ["N", 0.6667, 0.6667, 0.3497], ["N", 0.8333, 1.0, 0.3497], ["N", 0.6667, 0.1667, 0.3497], ["N", 0.8333, 0.5, 0.3497], ["N", 0.0, 0.8333, 0.3497], ["N", 1.0, 0.3333, 0.3497], ["H", 0.3333, 1.0, 0.3287], ["H", 0.1667, 0.1667, 0.3287], ["H", 0.3333, 0.5, 0.3287], ["H", 0.5, 0.8333, 0.3287], ["H", 0.6667, 0.6667, 0.3287], ["H", 0.6667, 0.1667, 0.3287], ["H", 0.8333, 0.5, 0.3287], ["H", 0.0, 0.8333, 0.3287], ["H", 1.0, 0.3333, 0.3287], ["Ga", 0.9973, 0.4956, 0.9987], ["Ga", 0.1658, 0.8335, 0.0003], ["Ga", 0.0002, 0.0011, 0.0002], ["Ga", 0.1655, 0.335, 0.9963], ["Ga", 0.3371, 0.6704, 0.998], ["Ga", 0.3346, 0.1666, 0.0006], ["Ga", 0.4986, 0.5047, 0.0016], ["Ga", 0.6696, 0.8343, 0.0009], ["Ga", 0.5025, 0.0048, 0.9981], ["Ga", 0.6657, 0.3385, 0.002], ["Ga", 0.8357, 0.6673, 0.9987], ["Ga", 0.8327, 0.1665, 0.002], ["N", 0.1673, 0.6657, 0.0116], ["N", 0.3349, 0.9996, 0.0129], ["N", 0.1682, 0.1697, 0.0121], ["N", 0.3303, 0.5021, 0.0125], ["N", 0.5019, 0.838, 0.0123], ["N", 0.4972, 0.3364, 0.0141], ["N", 0.6699, 0.6665, 0.0132], ["N", 0.8342, 0.0002, 0.014], ["N", 0.6652, 0.1699, 0.0131], ["N", 0.8355, 0.5032, 0.0135], ["N", 0.9997, 0.8329, 0.0133], ["N", 0.0007, 0.3323, 0.0129], ["Ga", 0.1669, 0.6662, 0.0523], ["Ga", 0.3339, 0.9999, 0.053], ["Ga", 0.1669, 0.168, 0.0525], ["Ga", 0.3317, 0.4999, 0.0526], ["Ga", 0.4996, 0.834, 0.0526], ["Ga", 0.4993, 0.3337, 0.0537], ["Ga", 0.6679, 0.6665, 0.0533], ["Ga", 0.8337, 0.9997, 0.0536], ["Ga", 0.6657, 0.1665, 0.0533], ["Ga", 0.8344, 0.5013, 0.0532], ["Ga", 0.9996, 0.8329, 0.0531], ["Ga", 0.0011, 0.3338, 0.0528], ["N", 0.0, 0.5, 0.0665], ["N", 0.1667, 0.8333, 0.0665], ["N", 0.0, 0.0, 0.0665], ["N", 0.1667, 0.3333, 0.0665], ["N", 0.3333, 0.6667, 0.0665], ["N", 0.3333, 0.1667, 0.0665], ["N", 0.5, 0.5, 0.0665], ["N", 0.6667, 0.8333, 0.0665], ["N", 0.5, 0.0, 0.0665], ["N", 0.6667, 0.3333, 0.0665], ["N", 0.8333, 0.6667, 0.0665], ["N", 0.8333, 0.1667, 0.0665], ["Ga", 0.0, 0.5, 0.1067], ["Ga", 0.1667, 0.8333, 0.1067], ["Ga", 0.0, 0.0, 0.1067], ["Ga", 0.1667, 0.3333, 0.1067], ["Ga", 0.3333, 0.6667, 0.1067], ["Ga", 0.3333, 0.1667, 0.1067], ["Ga", 0.5, 0.5, 0.1067], ["Ga", 0.6667, 0.8333, 0.1067], ["Ga", 0.5, 0.0, 0.1067], ["Ga", 0.6667, 0.3333, 0.1067], ["Ga", 0.8333, 0.6667, 0.1067], ["Ga", 0.8333, 0.1667, 0.1067], ["N", 0.1667, 0.6667, 0.1198], ["N", 0.3333, 1.0, 0.1198], ["N", 0.1667, 0.1667, 0.1198], ["N", 0.3333, 0.5, 0.1198], ["N", 0.5, 0.8333, 0.1198], ["N", 0.5, 0.3333, 0.1198], ["N", 0.6667, 0.6667, 0.1198], ["N", 0.8333, 1.0, 0.1198], ["N", 0.6667, 0.1667, 0.1198], ["N", 0.8333, 0.5, 0.1198], ["N", 0.0, 0.8333, 0.1198], ["N", 1.0, 0.3333, 0.1198], ["Ga", 0.1667, 0.6667, 0.16], ["Ga", 0.3333, 1.0, 0.16], ["Ga", 0.1667, 0.1667, 0.16], ["Ga", 0.3333, 0.5, 0.16], ["Ga", 0.5, 0.8333, 0.16], ["Ga", 0.5, 0.3333, 0.16], ["Ga", 0.6667, 0.6667, 0.16], ["Ga", 0.8333, 1.0, 0.16], ["Ga", 0.6667, 0.1667, 0.16], ["Ga", 0.8333, 0.5, 0.16], ["Ga", 0.0, 0.8333, 0.16], ["Ga", 1.0, 0.3333, 0.16], ["N", 0.0, 0.5, 0.1731], ["N", 0.1667, 0.8333, 0.1731], ["N", 0.0, 0.0, 0.1731], ["N", 0.1667, 0.3333, 0.1731], ["N", 0.3333, 0.6667, 0.1731], ["N", 0.3333, 0.1667, 0.1731], ["N", 0.5, 0.5, 0.1731], ["N", 0.6667, 0.8333, 0.1731], ["N", 0.5, 0.0, 0.1731], ["N", 0.6667, 0.3333, 0.1731], ["N", 0.8333, 0.6667, 0.1731], ["N", 0.8333, 0.1667, 0.1731], ["Ga", 0.0, 0.5, 0.2133], ["Ga", 0.1667, 0.8333, 0.2133], ["Ga", 0.0, 0.0, 0.2133], ["Ga", 0.1667, 0.3333, 0.2133], ["Ga", 0.3333, 0.6667, 0.2133], ["Ga", 0.3333, 0.1667, 0.2133], ["Ga", 0.5, 0.5, 0.2133], ["Ga", 0.6667, 0.8333, 0.2133], ["Ga", 0.5, 0.0, 0.2133], ["Ga", 0.6667, 0.3333, 0.2133], ["Ga", 0.8333, 0.6667, 0.2133], ["Ga", 0.8333, 0.1667, 0.2133], ["N", 0.1667, 0.6667, 0.2265], ["N", 0.3333, 1.0, 0.2265], ["N", 0.1667, 0.1667, 0.2265], ["N", 0.3333, 0.5, 0.2265], ["N", 0.5, 0.8333, 0.2265], ["N", 0.5, 0.3333, 0.2265], ["N", 0.6667, 0.6667, 0.2265], ["N", 0.8333, 1.0, 0.2265], ["N", 0.6667, 0.1667, 0.2265], ["N", 0.8333, 0.5, 0.2265], ["N", 0.0, 0.8333, 0.2265], ["N", 1.0, 0.3333, 0.2265], ["H", 0.3333, 1.0, 0.2474], ["H", 0.1667, 0.1667, 0.2474], ["H", 0.3333, 0.5, 0.2474], ["H", 0.5, 0.8333, 0.2474], ["H", 0.6667, 0.6667, 0.2474], ["H", 0.6667, 0.1667, 0.2474], ["H", 0.8333, 0.5, 0.2474], ["H", 0.0, 0.8333, 0.2474], ["H", 1.0, 0.3333, 0.2474], ["O", 0.4344, 0.5132, 0.7216], ["N", 0.6545, 0.2568, 0.6796], ["O", 0.4589, 0.3932, 0.8091], ["O", 0.0098, 0.5114, 0.6167], ["O", 0.7759, 0.9581, 0.802], ["N", 0.4735, 0.6595, 0.8493], ["Pr", 0.1746, 0.1713, 0.646], ["Nb", 0.4888, 0.3593, 0.9449], ["N", 0.3216, 0.829, 0.6488], ["Nb", 0.9748, 0.2641, 0.7018], ["O", 0.8434, 0.8424, 0.6706], ["N", 0.9682, 0.4793, 0.9606], ["Nb", 0.6995, 0.1019, 0.9335], ["O", 0.984, 0.345, 0.668], ["N", 0.9934, 0.9827, 0.9618], ["N", 0.4642, 0.6734, 0.6653], ["O", 0.736, 0.5886, 0.8238], ["Nb", 0.5249, 0.7293, 0.9359], ["O", 0.6397, 0.3463, 0.8682], ["Pr", 0.0215, 0.9732, 0.7833], ["O", 0.8994, 0.6388, 0.7262], ["O", 0.2433, 0.4098, 0.8358], ["O", 0.4975, 0.8527, 0.7181], ["Nb", 0.6437, 0.8533, 0.8296], ["O", 0.4228, 0.3979, 0.8692], ["Nb", 0.3002, 0.3409, 0.7439], ["O", 0.2302, 0.6301, 0.8754], ["O", 0.3926, 0.5905, 0.91], ["O", 0.1456, 0.3091, 0.7236], ["N", 0.5845, 0.9012, 0.9165], ["Nb", 0.8648, 0.9523, 0.7063], ["O", 0.6562, 0.804, 0.9641], ["O", 0.2411, 0.6006, 0.701], ["O", 0.4082, 0.2835, 0.6623], ["O", 0.3674, 0.1751, 0.9628], ["O", 0.1629, 0.1402, 0.8168], ["O", 0.2705, 0.8835, 0.8382], ["N", 0.665, 0.5135, 0.6918], ["O", 0.7945, 0.1293, 0.9651], ["Pr", 0.1057, 0.1842, 0.9237], ["Pr", 0.8306, 0.468, 0.6498], ["Nb", 0.7155, 0.6144, 0.726], ["N", 0.5496, 0.9812, 0.6107], ["O", 0.654, 0.3737, 0.9652], ["O", 0.9246, 0.9059, 0.9079], ["Pr", 0.1618, 0.5571, 0.9257], ["O", 0.8212, 0.7452, 0.7745], ["Nb", 0.3263, 0.9719, 0.9355], ["O", 0.3614, 0.1542, 0.8544], ["O", 0.9523, 0.5941, 0.9121], ["O", 0.419, 0.2664, 0.725], ["O", 0.6684, 0.3225, 0.6155], ["O", 0.0167, 0.1234, 0.6839], ["Nb", 0.838, 0.8277, 0.6332], ["Nb", 0.667, 0.6032, 0.7909], ["O", 0.8443, 0.0929, 0.9115], ["O", 0.6764, 0.8188, 0.6161], ["Pr", 0.6302, 0.9388, 0.7595], ["Nb", 0.7509, 0.9055, 0.8932], ["O", 0.3589, 0.6818, 0.9597], ["Nb", 0.3608, 0.5673, 0.8077], ["O", 0.5036, 0.0212, 0.959], ["O", 0.6612, 0.965, 0.8651], ["O", 0.1772, 0.3429, 0.6171], ["N", 0.3989, 0.0276, 0.6914], ["O", 0.2292, 0.1632, 0.7603], ["O", 0.1692, 0.8516, 0.9621], ["Nb", 0.437, 0.6709, 0.703], ["O", 0.5873, 0.1132, 0.7365], ["Pr", 0.6656, 0.5801, 0.8687], ["O", 0.6619, 0.719, 0.9085], ["Pr", 0.1941, 0.5498, 0.6483], ["O", 0.3021, 0.4457, 0.7746], ["N", 0.2594, 0.6541, 0.8024], ["O", 0.1747, 0.8839, 0.7826], ["O", 0.62, 0.4944, 0.7568], ["N", 0.6984, 0.7782, 0.7203], ["O", 0.7722, 0.8276, 0.8578], ["Nb", 0.0517, 0.6151, 0.7126], ["O", 0.1561, 0.3369, 0.9589], ["O", 0.1553, 0.3739, 0.8953], ["O", 0.461, 0.0923, 0.9058], ["O", 0.1394, 0.9504, 0.6605], ["O", 0.2927, 0.8158, 0.9173], ["Nb", 0.9937, 0.8551, 0.9398], ["N", 0.8378, 0.6712, 0.6191], ["Nb", 0.8343, 0.4807, 0.9387], ["Pr", 0.3372, 0.0271, 0.7431], ["O", 0.9713, 0.4176, 0.721], ["O", 0.3118, 0.1281, 0.6131], ["O", 0.6004, 0.9783, 0.665], ["O", 0.1806, 0.9964, 0.921], ["O", 0.3678, 0.6668, 0.6123], ["Nb", 0.2209, 0.8619, 0.6767], ["O", 0.5081, 0.9028, 0.8232], ["O", 0.6201, 0.4366, 0.916], ["O", 0.4852, 0.506, 0.9626], ["O", 0.8611, 0.6724, 0.9595], ["N", 0.8025, 0.0902, 0.7134], ["Nb", 0.4954, 0.8316, 0.6383], ["N", 0.5579, 0.6985, 0.7956], ["O", 0.3566, 0.276, 0.9159], ["N", 0.0457, 0.6429, 0.6756], ["O", 0.7499, 0.2809, 0.9232], ["O", 0.9813, 0.9922, 0.6146], ["Nb", 0.5912, 0.0745, 0.6991], ["Pr", 0.4881, 0.1196, 0.6392], ["Nb", 0.2993, 0.8448, 0.8034], ["O", 0.4381, 0.9462, 0.7755], ["Nb", 0.3105, 0.5201, 0.8722], ["O", 0.9782, 0.9732, 0.7347], ["Pr", 0.4111, 0.8701, 0.8714], ["Nb", 0.4744, 0.2543, 0.8843], ["O", 0.1886, 0.8104, 0.7186], ["Nb", 0.3198, 0.2785, 0.8323], ["Nb", 0.5271, 0.3233, 0.692]]}, "definitions": "The barrier for holes is the channel's valence edge less the insulator's, and that for electrons is the insulator's conduction edge less the channel's. By our own rule, the glass's valence edge passes over one filled level for every 20 anions, which in oxides usually puts it 0.2 to 0.7 eV under the highest, and with nitrogen can put it further. Its conduction edge passes over up to as many empty levels that are spread over fewer than ten atoms.", "run_times": ["r²SCAN and HSE06 on the channel's crystal in our DFT code (4 atoms): 11 s on 16 vCPUs (Intel Xeon).", "melt, quench and vibrations of the glass with PET-MAD, 6 runs (99 atoms): 1,165 to 1,308 s each on 4 vCPUs (Intel Xeon).", "r²SCAN relaxation of the glass in our DFT code, 6 runs (99 atoms): 450 to 1,407 s each on 16 vCPUs (Intel Xeon).", "levels of the glass in our DFT code, once with HSE06 and twice with dielectric-dependent PBE0, 6 runs (99 atoms): 396 to 777 s each on 16 vCPUs (Intel Xeon).", "melt and quench of the insulator on the channel with PET-MAD, 10 runs (284 atoms): 642 to 2,291 s each on 16 vCPUs (AMD EPYC, Intel Xeon).", "r²SCAN relaxation of the stack in our DFT code, 10 runs (374 atoms): 693 to 1,370 s each on 16 vCPUs (Intel Xeon)."]}